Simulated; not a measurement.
{"formula": "CaBi2SnO6", "space_group": "R3", "property": "relaxed structure and formation energy", "method": {"name": "r²SCAN", "program": "dft", "known_error": "On oxides and halides in our tests, it missed measured formation enthalpies by 0.07 eV per atom and volumes by 1% on average. Its competing phases and elements may have used any of our builds. Put on one zero, their energies agreed within 0.13 meV per atom in nine of ten, but about one magnetic run in fifty ended in another state."}, "notes": ["A learned potential took the relaxation's first steps, and DFT finished it. No distortion of lower symmetry was looked for, except any that an order of spins or orbitals brings, so the crystal may be unstable against one.", "The values with spin–orbit coupling rest on a further run, with no atom moved. All the others leave it out. In our tests on four compounds of Pb, formation energies lay 0.12 eV per atom below measured enthalpies on average without the coupling, and 0.03 below with it.", "The hull is built from a list of measured and predicted phases of these elements, in the same method. Most of those were relaxed by a learned potential and then loosely by DFT, which in a few left the potential's cell as it was.", "Without spin–orbit coupling, which lowers free atoms of Tl, Pb, Bi and Po, the cohesive energy is too high.", "A label such as Bi1 counts that element's sites, in the structure's order.", "Our list of phases has no other structure of this formula, so none was compared.", "With spin–orbit coupling a gap in r²SCAN is usually too narrow, so it needn't be nearer the real one than the gap without."], "structure": {"cell": {"a": 5.89, "c": 14.804}, "sites": [["Ca", "3a", 0, 0, 0], ["Bi", "3a", 0, 0, 0.2175], ["Bi", "3a", 0, 0, 0.717], ["Sn", "3a", 0, 0, 0.5082], ["O", "9b", 0.0111, 0.4187, 0.7793], ["O", "9b", 0.033, 0.7551, 0.6069]], "relaxed_in": "r²SCAN", "before_relaxation": {"source": "a calculated one from the Alexandria database", "space_group": "R3", "cell": {"a": 5.921, "c": 15.092}, "sites": [["Ca", "3a", 0, 0, 0], ["Bi", "3a", 0, 0, 0.2171], ["Bi", "3a", 0, 0, 0.7173], ["Sn", "3a", 0, 0, 0.5082], ["O", "9b", 0.0095, 0.4068, 0.7782], ["O", "9b", 0.0262, 0.7467, 0.6057]]}}, "values": {"formation_energy_eV_per_atom": -1.852, "energy_above_hull_meV_per_atom": 39, "cohesive_energy_eV_per_atom": 4.55, "band_gap_eV": 3.5, "gap_is_direct": false, "least_direct_gap_eV": 3.62, "density_g_per_cm3": 7.53, "volume_Å3_per_atom": 14.83, "magnetic_order": "none", "formation_energy_with_spin_orbit_eV_per_atom": -1.758, "band_gap_with_spin_orbit_eV": 3.0, "least_direct_gap_with_spin_orbit_eV": 3.08, "dimensions_of_bonding": 3, "is_polar": true, "nearest_neighbours_Å": {"Sn–O": 2.05, "Bi–O": 2.25, "Ca–O": 2.26}, "neighbours": {"Ca": "6 O (3 at 2.26 and 3 at 2.40 Å) [CaO₆ octahedron, angles 77 to 106°]", "Bi1": "6 O (3 at 2.32 and 3 at 2.48 Å)", "Bi2": "6 O (3 at 2.25 and 3 at 2.60 Å)", "Sn": "6 O (3 at 2.05 and 3 at 2.13 Å) [SnO₆ octahedron, angles 78 to 101°]", "O1": "1 Sn at 2.05 Å, 2 Bi at 2.32 and 2.60 Å and 1 Ca at 2.40 Å", "O2": "1 Sn at 2.13 Å, 2 Bi at 2.25 and 2.48 Å and 1 Ca at 2.26 Å"}, "shortest_distances_of_other_pairs_Å": {"Bi–Sn": 3.09, "Ca–Bi": 3.22}, "lowest_mixture_of_other_formulas": [{"formula": "Bi2O3", "space_group": "P2_1/c", "share_of_atoms": 0.5, "formation_energy_eV_per_atom": -1.284, "structure_is_from": "the Materials Project"}, {"formula": "CaSnO3", "space_group": "Pnma", "share_of_atoms": 0.5, "formation_energy_eV_per_atom": -2.5, "structure_is_from": "the Materials Project"}], "energy_above_that_mixture_meV_per_atom": 39}, "notes_on_the_results": {"notes": ["Through its 6 O, Ca shares a face with 1 Bi, edges with 3 Bi, and corners with 3 Bi and 6 Sn. Through its 6 O, Bi1 shares a face with 1 Ca, edges with 3 Sn, and corners with 3 Ca and 6 Bi (Bi–O–Bi 117 to 125°). Through its 6 O, Bi2 shares a face with 1 Sn, edges with 3 Ca, and corners with 6 Bi (Bi–O–Bi 117 to 125°) and 3 Sn. Through its 6 O, Sn shares a face with 1 Bi, edges with 3 Bi, and corners with 6 Ca and 3 Bi.", "The formation energy is relative to fcc Ca, rhombohedral Bi, grey Sn and O₂ molecules.", "No moments survive from a start with parallel spins.", "The band gap is indirect, from a point near k = (0.19, 0, 1.33) to the zone-boundary point k = (0, 0.5, 1). The least direct gap lies at the zone-boundary point k = (0, 0.5, 1). Here k is in the reciprocal axes of the conventional cell.", "Without spin–orbit coupling, a wide gap in r²SCAN of an oxide of Bi is typically within about 10% of the measured edge of absorption."]}, "run_times": {"relaxation_and_ground_state": ["The learned potential PET-MAD, first guess at the structure, which DFT may not use (10 atoms): 13 s on 4 vCPUs (AMD EPYC).", "r²SCAN single point, 3 runs (10 atoms): from 6 s (50 k-points) to 14 s (4×4×4 k-mesh, spin-polarised) on 4 vCPUs (AMD EPYC), summing to 32 s.", "r²SCAN relaxation (10 atoms, 4×4×4 k-mesh, 7 steps): 19 s on 4 vCPUs (AMD EPYC).", "r²SCAN single point with band energies, 2 runs (10 atoms, 4×4×4 k-mesh): 11 s (bands at 38 k-points) and 15 s (bands at 81 k-points) on 4 vCPUs (AMD EPYC).", "r²SCAN+SOC single point with band energies, 2 runs (10 atoms, 50 k-points): 9 s (bands at 11 k-points) and 20 s (with a search for the band edges over many further k-points) on 16 vCPUs (AMD EPYC).", "Together these used 14 vCPU-minutes."]}}